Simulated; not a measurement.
{"formula": "MgRhAgIn", "space_group": "F-43m", "property": "plasma frequency and Fermi velocity", "method": {"name": "r²SCAN", "program": "The DFT code and BoltzTraP2 26.3.1", "known_error": "In our tests on 28 metals, its plasma frequencies missed the measured ones by 13% in the median and were mostly too high, most of all in the magnets Fe and FeSn, at 1.7 and 2.6 times the measured."}, "notes": ["BoltzTraP2 interpolated the bands from 104 irreducible k-points. The sums over the Fermi surface are at 300 K, without spin–orbit coupling. The plasma frequency is Drude's, unscreened. All electrons are taken to have one mean free path λ, which isn't calculated. Correlations that make electrons heavier are left out."], "structure": {"cell": {"a": 6.474}, "sites": [["Mg", "4a", 0, 0, 0], ["Rh", "4c", 0.25, 0.25, 0.25], ["Ag", "4d", 0.75, 0.75, 0.75], ["In", "4b", 0.5, 0.5, 0.5]], "relaxed_in": "r²SCAN", "starting_structure": "a calculated one from the Alexandria database"}, "values": {"plasma_frequency_eV": 6.99, "rms_fermi_velocity_1e5_m_per_s": 8.69, "resistivity_times_mean_free_path_1e-16_ohm_m2": 9.06}, "ground_state": {"method": "r²SCAN", "program": "dft", "energy_above_hull_meV_per_atom": 53, "magnetic_order": "none"}, "notes_on_the_results": {"notes": ["On their own k-mesh, these sums have 0.42 states per eV and atom at the Fermi level."]}, "run_times": {"this_property": ["r²SCAN single point with band energies, 3 runs (4 atoms, 9×9×9 k-mesh): from 9 s (bands at 104 k-points) to 16 s (bands at 320 k-points) on 4 vCPUs, summing to 37 s.", "BoltzTraP2, band interpolation and Boltzmann transport, 2 runs (4 atoms, 3 bands): 6 s (47 irreducible k-points) and 7 s (104 irreducible k-points) on 4 vCPUs (AMD EPYC).", "Together these used 3.3 vCPU-minutes."]}}